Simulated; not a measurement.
{"step": "CH3CHC(O)CHCHC* → CH2CHC(O)CHCHC* + H*", "face": "Rh(211)", "about": "Part of a network of reactions for the thermal atomic layer deposition of Rh on itself. The slab was cut from the crystal at rev-vdW-DF2's lattice (a = 3.811 Å), and is 8.4 Å thick, with its lowest 50% of atoms held. It has (111) terraces three atoms wide, between (100) steps. In rev-vdW-DF2's tests of this slab with Cl, CO and an adatom, a finer k-mesh than the energies' moved an energy of adsorption by up to 0.02 eV (1.3%), a wider cell (where the site was the same) by 0.006 eV (0.4%), and more held layers by 0.03 eV (1.7%), where the percentages are of those energies' mean size. The clean slab has no moment in rev-vdW-DF2, but r²SCAN+rVV10 has a magnetic state that is 2 meV an atom lower, which isn't used.", "method": "Plane-wave PAW DFT in our DFT code. rev-vdW-DF2 made the structures and vibrations, from starts that learned potentials proposed, and r²SCAN+rVV10, optB88-vdW and RPBE are single points on those structures. optB88-vdW is close kin to rev-vdW-DF2, so their agreement shows little, and RPBE has no dispersion, so it binds large fragments too weakly. A star marks what is adsorbed. Each fragment is alone in its cell on a clean face, where a film that grows is crowded and rough. Energies are electronic, with no zero-point energy unless they say so. The slab is Rh72, with its lowest 36 atoms held, in a cell of 1.07 nm² by 25 Å, with a dipole correction. Its k-mesh is 2×2 shifted for structures and 3×3 for energies, which are extrapolated from a Gaussian smearing of 0.2 eV. Each energy had a search for lower electronic states. rev-vdW-DF2's also tested for a magnet, and the other methods have spin only where it found one. Wavenumbers are with the slab held still, so by the reduced mass the stretch of a bond to one of its atoms is too low, by up to about half where that atom is much the lighter. Reactants and products are each at their lowest found, and apart, from runs that aren't among those timed here. Atoms count as bonded within 1.22 times the sum of their covalent radii plus 0.1 Å, and hollows of different stacking aren't told apart.", "search": "The learned potential PET-MAD began 18 scans and 40 guesses with the bonds half made, and refined the lowest, which it also tried at 24 other places. Another learned potential climbed from 32 copies of the lowest tops. DFT tried 3 of the lowest paths, and a lower one may exist. Moves between sites and conformers are taken to be faster than the step. One calculator jumped between all these structures, which is the likely cause of any warning on its trajectory's energy.", "known_errors": ["Against 15 barriers of small molecules on Ru, Rh, Ir and NiAl, derived from measurements (three are those of functionals that match molecular beams, one of them RPBE), the mean absolute error was 0.41 eV (46% of the mean size) in rev-vdW-DF2, 0.50 (55%) in r²SCAN+rVV10, 0.35 (39%) in optB88-vdW and 0.16 (18%) in RPBE. On average rev-vdW-DF2 put the 7 from the gas 0.56 eV (77%) too low, the 5 splittings on the surface 0.29 eV (31%) too low and the 3 recombinations 0.28 eV (22%) too high. In rev-vdW-DF2, 29 differences between them of over 0.2 eV (0.87 on average) were 58% off, and 86% had the right sign. So rev-vdW-DF2 missed our pass mark (0.2 eV and 25%, with differences under 50% off and 85% right in sign). RPBE met it. Trends between faces are barely tested. No measured case had a halogen, a precursor or a large ligand, or was on Mo or a silicide.", "A random 162 steps were searched again on PET-MAD alone, about three times as hard and from another seed. In rev-vdW-DF2 its top was over 0.1 eV lower (about 14% of a typical barrier) in 24, and that much higher in 11. Only 10 of the lower ones were converged saddles that lead to the products, and those were at most 0.5 eV lower.", "As a test of the program alone, VASP made r²SCAN+rVV10 single points on the same structures for 1099 steps of smaller fragments without spin. Its barriers differed from our DFT code's by a mean 0.004 eV (0.6% of their mean size), and by at most 0.03."], "outcome": "The top is a saddle that was converged on DFT's forces, with a negative curvature along its mode. DFT relaxations from its two sides gave the structures before and after it. Those could stop at 0.05 eV/Å, so either may be a shelf and no true minimum.", "top_above_the_reactants_eV": {"rev-vdW-DF2": 0.29, "r²SCAN+rVV10": 0.25, "optB88-vdW": 0.37, "RPBE": 0.44, "range": "0.19 eV, 56% of their mean size (0.12 eV without RPBE)"}, "reaction_energy_eV": {"rev-vdW-DF2": -0.39, "r²SCAN+rVV10": -0.47, "optB88-vdW": -0.38, "RPBE": -0.13, "range": "0.34 eV, 99% of their mean size (0.09 eV without RPBE)", "signs": "agree"}, "rates": {"about": "By transition-state theory, at kT/h over the highest in free energy of the top and the two sides, with no tunnelling, diffusion or count of equivalent paths. Where two fragments meet, a constant is per site, and is to be multiplied by both coverages. The adsorbate's atoms vibrate harmonically on a rigid slab, with imaginary modes and those under 50 cm⁻¹ raised to that, which understates the entropy of what is loosely bound.", "°C": [200, 300, 400], "forward": {"rev-vdW-DF2_zero_point_change_to_the_top_eV": -0.11, "rev-vdW-DF2_prefactor_over_the_top_at_300_°C_per_s": "2.1e+12", "log10_rate_constant_per_s": {"rev-vdW-DF2": [10.4, 10.8, 11.1], "r²SCAN+rVV10": [10.8, 11.1, 11.3], "optB88-vdW": [9.5, 10.0, 10.4], "RPBE": [8.8, 9.4, 9.9], "range": [2.0, 1.7, 1.4], "range_without_RPBE": [1.3, 1.1, 0.9]}}, "backward": {"rev-vdW-DF2_zero_point_change_to_the_top_eV": 0.0, "rev-vdW-DF2_prefactor_over_the_top_at_300_°C_per_s": "1.1e+13", "log10_rate_constant_per_s": {"rev-vdW-DF2": [5.8, 7.1, 8.0], "r²SCAN+rVV10": [5.3, 6.7, 7.6], "optB88-vdW": [4.9, 6.4, 7.4], "RPBE": [6.9, 8.0, 8.8], "range": [2.0, 1.6, 1.4], "range_without_RPBE": [0.9, 0.7, 0.6]}}}, "in_rev-vdW-DF2": {"apart": {"CH3CHC(O)CHCHC*": "C to 4 Rh; C to 1 Rh (×4); O to 1 Rh", "CH2CHC(O)CHCHC*": "C to 3 Rh; C to 1 Rh (×5); O to 1 Rh", "H*": "H to 2 Rh"}, "along_the_path": {"before": {"eV_against_the_top_on_the_structures_mesh": -0.37, "parting_C10–H11_Å": 1.1, "bonded": "C to 4 Rh; C to 1 Rh (×4); O to 1 Rh"}, "top": {"eV_against_the_top_on_the_structures_mesh": 0.0, "parting_C10–H11_Å": 1.51, "bonded": "C to 4 Rh; C to 1 Rh (×4); O to 1 Rh; H to 1 Rh"}, "after": {"eV_against_the_top_on_the_structures_mesh": -0.41, "parting_C10–H11_Å": 2.43, "bonded": "C to 4 Rh; C to 1 Rh (×4); O to 1 Rh; H to 2 Rh"}}, "at_the_top": {"bonds_to_the_slab_Å": {"C1–Rh(s)": [2.09, 2.14, 2.14, 2.2], "C2–Rh(s)": [2.28], "C4–Rh(s)": [2.17], "O7–Rh(s)": [2.11], "C8–Rh(s)": [2.12], "C10–Rh(s)": [2.23], "H11–Rh(s)": [1.69]}, "own_bonds_Å": {"C1–C2": 1.47, "C2–C4": 1.43, "C4–C6": 1.47, "C6–O7": 1.3, "C6–C8": 1.46, "C8–C10": 1.44}, "bader_charge_e": -0.72, "bader_charges_e": {"C1": -0.39, "C2": -0.06, "C4": -0.1, "C6": 0.72, "O7": -1.07, "C8": -0.09, "C10": -0.07}, "work_function_eV": {"clean": 5.15, "with_it": 4.61}, "d_band_centre_of_the_bonded_atoms_when_clean_eV": -1.71, "largest_move_of_a_slab_atom_Å": 0.17, "wavenumbers_cm-1": "885i 102 131 161 265 278 309 313 345 373 402 419 462 507 526 632 653 815 828 836 863 936 1007 1055 1075 1100 1148 1179 1220 1318 1367 1390 1424 1694 2997 3005 3015 3058 3099", "structure_Å": "C1 0.00 0.00 0.23; C2 1.01 0.71 1.01; H3 1.86 0.13 1.40; C4 0.90 2.08 1.44; H5 -0.11 2.51 1.52; C6 2.01 2.92 1.87; O7 3.25 2.50 1.92; C8 1.69 4.32 2.14; H9 0.67 4.56 2.46; C10 2.72 5.34 2.16; H11 3.05 5.95 0.81; H12 3.74 5.01 2.36; H13 2.44 6.30 2.61; Rh(s) -0.73 1.33 -1.36; Rh(s) 1.34 -0.37 -1.39; Rh(s) -2.10 -0.38 0.05; Rh(s) -0.07 -2.08 0.02; Rh(s) 1.65 2.21 -0.59; Rh(s) 4.14 2.96 0.07; Rh(s) 2.02 4.82 0.11"}}, "run_times": ["a search for a fragment's poses with the learned potential PET-MAD (85 atoms): 616 s on 16 vCPUs (AMD EPYC).", "a search for a step's saddles with the learned potential PET-MAD (85 atoms): 696 s on 16 vCPUs (AMD EPYC).", "rev-vdW-DF2 search for a saddle and its ends in our DFT code, with the learned potential PET-MAD choosing the steps, 2 runs (85 atoms): 497 to 725 s each on 16 vCPUs (AMD EPYC).", "rev-vdW-DF2 relaxation of a slab in our DFT code (72 atoms): 34 s on 16 vCPUs (AMD EPYC).", "rev-vdW-DF2 single point on a slab in our DFT code, with a search for lower electronic states, 3 runs (72 to 85 atoms): 25 to 364 s each on 16 vCPUs (AMD EPYC).", "r²SCAN+rVV10 single point on a slab in our DFT code, with a search for lower electronic states, 2 runs (72 to 85 atoms): 122 to 228 s each on 16 vCPUs (AMD EPYC).", "optB88-vdW single point on a slab in our DFT code, with a search for lower electronic states, 2 runs (72 to 85 atoms): 38 to 249 s each on 16 vCPUs (AMD EPYC, Intel Xeon).", "RPBE single point on a slab in our DFT code, with a search for lower electronic states, 2 runs (72 to 85 atoms): 29 to 44 s each on 16 vCPUs (AMD EPYC).", "searches for saddles and their ends with a learned potential, and not DFT (85 atoms): 13 s on one shared H100.", "rev-vdW-DF2 force constants of an adsorbate by finite differences in our DFT code, 3 runs (85 atoms): 481 to 1,531 s each on 16 vCPUs (AMD EPYC, Intel Xeon)."]}